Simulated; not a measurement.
{"formula": "CsBa2Mn2H11", "space_group": "I4/mmm", "property": "plasma frequency and Fermi velocity", "method": {"name": "r²SCAN", "program": "The DFT code and BoltzTraP2 26.3.1", "known_error": "In our tests on 28 metals, its plasma frequencies missed the measured ones by 13% in the median and were mostly too high, most of all in the magnets Fe and FeSn, at 1.7 and 2.6 times the measured."}, "notes": ["BoltzTraP2 interpolated the bands from 1391 irreducible k-points. The sums over the Fermi surface are at 300 K, without spin–orbit coupling. The plasma frequency is Drude's, unscreened. All electrons are taken to have one mean free path λ, which isn't calculated. Correlations that make electrons heavier are left out.", "These are the figures of the magnetic order that is given, and can change much with that order.", "The remaining notes are on the crystal's structure and ground state.", "r²SCAN can give a metal moments that are too large, or that the real one lacks, and can choose the wrong order."], "caution": "Some of these results are doubtful; see the notes after them.", "values": {"plasma_frequency_eV": 0.71, "rms_fermi_velocity_1e5_m_per_s": 2.05, "resistivity_times_mean_free_path_1e-16_ohm_m2": 212, "lowest_plasma_frequency_eV": 0.68, "highest_plasma_frequency_eV": 0.73, "resistivity_times_mean_free_path_along_best_axis_1e-16_ohm_m2": 199, "resistivity_times_mean_free_path_along_worst_axis_1e-16_ohm_m2": 246, "spin_polarisation_of_current_percent": 100}, "structure": {"cell": {"a": 5.906, "c": 14.531}, "sites": [["Cs", "2a", 0, 0, 0], ["Ba", "4d", 0, 0.5, 0.25], ["Mn", "4e", 0, 0, 0.3789], ["H", "2b", 0, 0, 0.5], ["H", "4e", 0, 0, 0.2549], ["H", "16m", 0.2061, 0.2061, 0.3679]], "relaxed_in": "r²SCAN", "starting_structure": "a calculated one, made by putting other elements into a structure from the Materials Project or the Crystallography Open Database and relaxing it with the learned potential PET-OMat"}, "ground_state": {"method": "r²SCAN", "program": "dft", "energy_above_hull_meV_per_atom": 35, "magnetic_order": "ferromagnetic"}, "notes_on_the_results": {"notes": ["The plasma frequency is 0.73 eV in the ab plane and 0.68 along c, with a root mean square of 0.71.", "The resistivity times λ is 199 × 10⁻¹⁶ Ω m² in the ab plane and 246 along c, with a harmonic mean of 212.", "The mean plasma frequency is 0.71 eV for the majority spin and 0.00 eV for the minority spin, which add in squares. In these sums the two spins have 0.07 and 0.00 states per eV and atom. With one relaxation time, the current's spin polarisation is 100%, in favour of the majority spin.", "In this method it has few carriers, whose number rests on a slight overlap of the bands, so these figures are only rough.", "The remaining notes are on the crystal's structure and ground state.", "The ground state's bands, in r²SCAN, touch or overlap only slightly, and that functional can close a real gap."]}, "run_times": {"this_property": ["r²SCAN single point with band energies, 10 runs (16 atoms, 512 k-points, spin-polarised): from 16 s (bands at 38 k-points) to 78 s (bands at 320 k-points) on 16 vCPUs, summing to 7.1 min.", "BoltzTraP2, band interpolation and Boltzmann transport, 5 runs (16 atoms, 5 bands): from 2 s (38 irreducible k-points) to 12 s (1,391 irreducible k-points) on 4 vCPUs (AMD EPYC), summing to 21 s.", "Together these used 1.9 vCPU-hours."]}}